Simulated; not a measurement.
{"step": "SiF2N(CH3)2* → SiFN(CH3)2* + F*", "face": "IrSi(011)", "about": "Part of a network of reactions for the thermal atomic layer deposition of IrSi on itself. The slab was cut from the crystal at rev-vdW-DF2's lattice (a = 5.556, b = 3.295, c = 6.265 Å), and is 7.4 Å thick, with its lowest 50% of atoms held and Si outermost. In rev-vdW-DF2 it had the lowest surface energy, by only 1 to 3%, of 38 endings of 9 low-index faces that aren't polar, each in its smallest cell, at chemical potentials midway between those of the film's equilibria with its two neighbouring solids. In rev-vdW-DF2's tests of this slab with Cl, CO and an adatom, a finer k-mesh than the energies' moved an energy of adsorption by up to 0.03 eV (1.6%), and more held layers by 0.07 eV (4.1%), where the percentages are of those energies' mean size.", "method": "Plane-wave PAW DFT in our DFT code. rev-vdW-DF2 made the structures and vibrations, from starts that learned potentials proposed, and r²SCAN+rVV10, optB88-vdW and RPBE are single points on those structures. optB88-vdW is close kin to rev-vdW-DF2, so their agreement shows little, and RPBE has no dispersion, so it binds large fragments too weakly. A star marks what is adsorbed. Each fragment is alone in its cell on a clean face, where a film that grows is crowded and rough. Energies are electronic, with no zero-point energy unless they say so. The slab is Ir48Si48, with its lowest 48 atoms held, in a cell of 1.57 nm² by 25 Å, with a dipole correction. Its k-mesh is 2×2 shifted for structures and 2×2 shifted for energies, which are extrapolated from a Gaussian smearing of 0.2 eV. Each energy had a search for lower electronic states. rev-vdW-DF2's also tested for a magnet, and the other methods have spin only where it found one. Wavenumbers are with the slab held still, so by the reduced mass the stretch of a bond to one of its atoms is too low, by up to about half where that atom is much the lighter. Reactants and products are each at their lowest found, and apart, from runs that aren't among those timed here. Atoms count as bonded within 1.22 times the sum of their covalent radii plus 0.1 Å, and hollows of different stacking aren't told apart.", "search": "The learned potential PET-MAD began 18 scans and 40 guesses with the bonds half made, and refined the lowest, which it also tried at 24 other places. Another learned potential climbed from 32 copies of the lowest tops. DFT tried 2 of the lowest paths, and a lower one may exist. Moves between sites and conformers are taken to be faster than the step. One calculator jumped between all these structures, which is the likely cause of any warning on its trajectory's energy.", "known_errors": ["Against 15 barriers of small molecules on Ru, Rh, Ir and NiAl, derived from measurements (three are those of functionals that match molecular beams, one of them RPBE), the mean absolute error was 0.41 eV (46% of the mean size) in rev-vdW-DF2, 0.50 (55%) in r²SCAN+rVV10, 0.35 (39%) in optB88-vdW and 0.16 (18%) in RPBE. On average rev-vdW-DF2 put the 7 from the gas 0.56 eV (77%) too low, the 5 splittings on the surface 0.29 eV (31%) too low and the 3 recombinations 0.28 eV (22%) too high. In rev-vdW-DF2, 29 differences between them of over 0.2 eV (0.87 on average) were 58% off, and 86% had the right sign. So rev-vdW-DF2 missed our pass mark (0.2 eV and 25%, with differences under 50% off and 85% right in sign). RPBE met it. Trends between faces are barely tested. No measured case had a halogen, a precursor or a large ligand, or was on Mo or a silicide.", "A random 162 steps were searched again on PET-MAD alone, about three times as hard and from another seed. In rev-vdW-DF2 its top was over 0.1 eV lower (about 14% of a typical barrier) in 24, and that much higher in 11. Only 10 of the lower ones were converged saddles that lead to the products, and those were at most 0.5 eV lower.", "As a test of the program alone, VASP made r²SCAN+rVV10 single points on the same structures for 1099 steps of smaller fragments without spin. Its barriers differed from our DFT code's by a mean 0.004 eV (0.6% of their mean size), and by at most 0.03."], "outcome": "The top is a saddle that was converged on DFT's forces, with a negative curvature along its mode. DFT relaxations from its two sides gave the structures before and after it. Those could stop at 0.05 eV/Å, so either may be a shelf and no true minimum.", "top_above_the_reactants_eV": {"rev-vdW-DF2": 0.63, "r²SCAN+rVV10": 0.71, "optB88-vdW": 0.7, "RPBE": 0.75, "range": "0.12 eV, 17% of their mean size (0.08 eV without RPBE)"}, "reaction_energy_eV": {"rev-vdW-DF2": -0.23, "r²SCAN+rVV10": -0.21, "optB88-vdW": -0.18, "RPBE": -0.28, "range": "0.10 eV, 44% of their mean size (0.05 eV without RPBE)", "signs": "agree"}, "rates": {"about": "By transition-state theory, at kT/h over the highest in free energy of the top and the two sides, with no tunnelling, diffusion or count of equivalent paths. Where two fragments meet, a constant is per site, and is to be multiplied by both coverages. The adsorbate's atoms vibrate harmonically on a rigid slab, with imaginary modes and those under 50 cm⁻¹ raised to that, which understates the entropy of what is loosely bound.", "°C": [200, 300, 400], "forward": {"rev-vdW-DF2_zero_point_change_to_the_top_eV": -0.04, "rev-vdW-DF2_prefactor_over_the_top_at_300_°C_per_s": "3.2e+12", "log10_rate_constant_per_s": {"rev-vdW-DF2": [6.1, 7.3, 8.1], "r²SCAN+rVV10": [5.3, 6.6, 7.5], "optB88-vdW": [5.4, 6.7, 7.6], "RPBE": [4.9, 6.2, 7.2], "range": [1.2, 1.1, 0.9], "range_without_RPBE": [0.8, 0.7, 0.6]}}, "backward": {"rev-vdW-DF2_zero_point_change_to_the_top_eV": -0.01, "rev-vdW-DF2_prefactor_over_the_top_at_300_°C_per_s": "3.9e+12", "log10_rate_constant_per_s": {"rev-vdW-DF2": [3.6, 5.2, 6.3], "r²SCAN+rVV10": [2.9, 4.6, 5.8], "optB88-vdW": [3.3, 4.9, 6.1], "RPBE": [1.8, 3.7, 5.0], "range": [1.8, 1.5, 1.3], "range_without_RPBE": [0.7, 0.6, 0.5]}}}, "in_rev-vdW-DF2": {"apart": {"SiF2N(CH3)2*": "N to 1 Si; Si to 1 Ir and 1 Si", "SiFN(CH3)2*": "N to 1 Si; Si to 2 Ir and 1 Si", "F*": "F to 1 Si"}, "along_the_path": {"before": {"eV_against_the_top_on_the_structures_mesh": -0.64, "parting_Si10–F12_Å": 1.61, "bonded": "N to 1 Si; Si to 1 Ir and 1 Si"}, "top": {"eV_against_the_top_on_the_structures_mesh": 0.0, "parting_Si10–F12_Å": 1.99, "bonded": "N to 1 Si; Si to 2 Ir and 1 Si; F to 1 Si"}, "after": {"eV_against_the_top_on_the_structures_mesh": -0.97, "parting_Si10–F12_Å": 3.61, "bonded": "N to 1 Si; Si to 2 Ir and 1 Si; F to 1 Si"}}, "at_the_top": {"bonds_to_the_slab_Å": {"N5–Si(s)": [1.98], "Si10–Ir(s)": [2.27, 2.79], "Si10–Si(s)": [2.78], "F12–Si(s)": [1.86]}, "own_bonds_Å": {"C1–N5": 1.49, "N5–C6": 1.49, "N5–Si10": 1.88, "Si10–F11": 1.61, "Si10–F12": 1.99}, "bader_charge_e": -0.13, "bader_charges_e": {"C1": 0.26, "N5": -1.51, "C6": 0.28, "Si10": 2.34, "F11": -0.85, "F12": -0.88}, "work_function_eV": {"clean": 4.95, "with_it": 4.42}, "d_band_centre_of_the_bonded_atoms_when_clean_eV": -2.11, "largest_move_of_a_slab_atom_Å": 0.19, "wavenumbers_cm-1": "190i 91 92 112 167 190 202 224 228 246 282 301 320 392 421 508 549 862 874 997 1079 1093 1153 1209 1388 1414 1425 1428 1447 1448 2928 2944 3012 3016 3019 3043", "structure_Å": "C1 0.00 0.00 2.45; H2 -0.08 0.48 3.44; H3 -0.79 0.38 1.79; H4 -0.12 -1.09 2.56; N5 1.35 0.29 1.88; C6 2.40 -0.18 2.83; H7 2.20 -1.24 3.06; H8 2.36 0.42 3.75; H9 3.39 -0.10 2.37; Si10 1.45 2.06 1.25; F11 1.10 2.96 2.53; F12 3.37 2.23 1.74; Si(s) 1.66 -0.45 0.07; Ir(s) 1.91 1.81 -0.96; Ir(s) -0.65 2.84 -0.42; Si(s) 4.17 2.14 0.07"}}, "run_times": ["a search for a fragment's poses with the learned potential PET-MAD (108 atoms): 839 s on 16 vCPUs (Intel Xeon).", "a search for a step's saddles with the learned potential PET-MAD (108 atoms): 1,087 s on 16 vCPUs (Intel Xeon).", "rev-vdW-DF2 search for a saddle and its ends in our DFT code, with the learned potential PET-MAD choosing the steps (108 atoms): 1,251 s on 16 vCPUs (Intel Xeon).", "rev-vdW-DF2 relaxation of a slab in our DFT code (96 atoms): 55 s on 16 vCPUs (AMD EPYC).", "rev-vdW-DF2 single point on a slab in our DFT code, with a search for lower electronic states, 3 runs (96 to 108 atoms): 29 to 1,014 s each on 16 vCPUs (AMD EPYC, Intel Xeon).", "r²SCAN+rVV10 single point on a slab in our DFT code, with a search for lower electronic states, 2 runs (96 to 108 atoms): 116 to 192 s each on 16 vCPUs (AMD EPYC).", "optB88-vdW single point on a slab in our DFT code, with a search for lower electronic states, 2 runs (96 to 108 atoms): 31 to 130 s each on 16 vCPUs (AMD EPYC, Intel Xeon).", "RPBE single point on a slab in our DFT code, with a search for lower electronic states, 2 runs (96 to 108 atoms): 21 to 37 s each on 16 vCPUs (AMD EPYC).", "searches for saddles and their ends with a learned potential, and not DFT (108 atoms): 8 s on one shared H100.", "rev-vdW-DF2 force constants of an adsorbate by finite differences in our DFT code, 2 runs (108 atoms): 667 to 780 s each on 16 vCPUs (AMD EPYC)."]}